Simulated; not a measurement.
{"formula": "Sr2CaRuO6", "space_group": "I4/m", "property": "band gap", "method": {"name": "HSE06, without phonons or spin–orbit coupling", "program": "dft", "known_error": "In our one test on a magnet of a 4d or 5d metal HSE06's gap was about 2 eV wider than the measured one, and in 44 magnetic insulators of 3d metals it missed by 0.7 eV on average."}, "notes": ["Whether the gap is direct is judged in the zone of the magnetic cell, which is twice as large as the crystal's primitive cell and folds its bands.", "The remaining notes are on the crystal's structure and ground state.", "Without a U, r²SCAN can turn an insulating oxide or halide with moments into a metal.", "r²SCAN can give a metal moments that are too large, or that the real one lacks, and can choose the wrong order."], "caution": "Some of these results are doubtful; see the notes after them.", "structure": {"cell": {"a": 5.668, "c": 8.423}, "sites": [["Sr", "4d", 0, 0.5, 0.25], ["Ca", "2a", 0, 0, 0], ["Ru", "2b", 0, 0, 0.5], ["O", "4e", 0, 0, 0.2678], ["O", "8h", 0.2075, 0.3388, 0]], "relaxed_in": "r²SCAN", "starting_structure": "a calculated one from the Open Quantum Materials Database"}, "values": {"band_gap_eV": 0.88, "gap_type": "indirect", "least_direct_gap_eV": 0.92}, "ground_state": {"method": "r²SCAN", "program": "dft", "energy_above_hull_meV_per_atom": 7, "band_gap_eV": 0.0, "magnetic_order": "antiferromagnetic", "kind_of_order_is_decided_in_this_method": false}, "notes_on_the_results": {"notes": ["HSE06 can hold up moments and open a false gap in a compound of a 4d or 5d metal that is really a metal, as many ruthenates and molybdates are.", "The structure was relaxed as a metal's, since r²SCAN leaves it no gap.", "The remaining notes are on the crystal's structure and ground state.", "The crystal lies 7 meV per atom above another structure of this formula, one from Alexandria in space group P2_1/c.", "The magnetic order is undecided, since the lowest states are too close to rank with confidence.", "The Ru ions lie on a symmetry axis and, by a rough count from the net moment, may have their d level partly filled. Uniform strains that split it led to no clearly lower state, but no run started from a Jahn–Teller distortion that alternates from ion to ion. So r²SCAN could have missed a gap that needs such a distortion, or an order of the orbitals or charges.", "The ground state leaves out spin–orbit coupling, which is strong on Ru, and can change or remove the moments, and with them the order and any gap."]}, "run_times": {"this_property": ["HSE06 single point with band energies, 2 runs (20 atoms, 64 k-points, spin-polarised): 32 s (bands at 1 k-point) and 53 s (bands at 3 k-points) on 16 vCPUs (AMD EPYC).", "HSE06 single point with band energies (20 atoms, 64 k-points, bands at 1 k-point, spin-polarised): 30 s on 32 vCPUs (AMD EPYC).", "PBEsol+U single point, 6 runs (20 atoms, 8 k-points, spin-polarised): 7 to 10 s each on 4 vCPUs (AMD EPYC), summing to 52 s.", "PBEsol+U search for the lowest filling of the orbitals (20 atoms, 8 k-points, spin-polarised, light settings): 40 s on 4 vCPUs (AMD EPYC).", "Together these used 45 vCPU-minutes."]}}